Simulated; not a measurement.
{"formula": "SnTeSe3", "space_group": "P6_3mc", "property": "plasma frequency and Fermi velocity", "method": {"name": "r²SCAN+rVV10", "program": "The DFT code and BoltzTraP2 26.3.1", "known_error": "In our tests on 28 metals, its plasma frequencies missed the measured ones by 13% in the median and were mostly too high, most of all in the magnets Fe and FeSn, at 1.7 and 2.6 times the measured."}, "notes": ["BoltzTraP2 interpolated the bands from 15600 irreducible k-points. The sums over the Fermi surface are at 300 K, without spin–orbit coupling. The plasma frequency is Drude's, unscreened. All electrons are taken to have one mean free path λ, which isn't calculated. Correlations that make electrons heavier are left out."], "caution": "Some of these results are doubtful; see the notes after them.", "values": {"plasma_frequency_eV": 0.39, "rms_fermi_velocity_1e5_m_per_s": 3.17, "resistivity_times_mean_free_path_1e-16_ohm_m2": null, "lowest_plasma_frequency_eV": 0.38, "highest_plasma_frequency_eV": 0.39, "resistivity_times_mean_free_path_along_best_axis_1e-16_ohm_m2": 989, "resistivity_times_mean_free_path_along_worst_axis_1e-16_ohm_m2": null}, "structure": {"cell": {"a": 4.018, "c": 19.672}, "sites": [["Sn", "2b", "1/3", "2/3", 0], ["Te", "2a", 0, 0, 0.2012], ["Se", "2a", 0, 0, 0.4247], ["Se", "2b", "1/3", "2/3", 0.2832], ["Se", "2b", "1/3", "2/3", 0.6154]], "relaxed_in": "r²SCAN+rVV10", "starting_structure": "a calculated one from the Alexandria database"}, "ground_state": {"method": "r²SCAN+rVV10", "program": "dft", "energy_above_hull_meV_per_atom": 102, "magnetic_order": "none"}, "notes_on_the_results": {"notes": ["The plasma frequency is 0.39 eV in the ab plane and 0.38 along c, with a root mean square of 0.39. On their own k-mesh, these sums have 0.016 states per eV and atom at the Fermi level.", "The resistivity times λ is 1300 × 10⁻¹⁶ Ω m² in the ab plane and 989 along c, with a harmonic mean of 1200. A product of over 999 isn't given as a value, since it is only rough, and the k-mesh's noise can make it far too low.", "In this method it has few carriers, whose number rests on a slight overlap of the bands, so these figures are only rough.", "The remaining notes are on the crystal's structure and ground state.", "The ground state's bands, in r²SCAN+rVV10, touch or overlap only slightly, and that functional can close a real gap."]}, "run_times": {"this_property": ["r²SCAN+rVV10 single point with band energies (10 atoms, 128 k-points, bands at 38 k-points): 28 s on 4 vCPUs (AMD EPYC).", "r²SCAN+rVV10 single point with band energies, 27 runs (10 atoms, 128 k-points): from 14 s (bands at 90 k-points) to 4.4 min (bands at 1,734 k-points) on 16 vCPUs, summing to 42 min.", "BoltzTraP2, band interpolation and Boltzmann transport, 6 runs (10 atoms, 7 bands): from 2 s (38 irreducible k-points) to 85 s (2,992 irreducible k-points) on 4 vCPUs (AMD EPYC), summing to 1.8 min.", "BoltzTraP2, band interpolation and Boltzmann transport, 2 runs (10 atoms, 7 bands): 6.9 min (7,360 irreducible k-points) and 25 min (15,600 irreducible k-points) on 32 vCPUs (AMD EPYC).", "Together these used 28 vCPU-hours."]}}